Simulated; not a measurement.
{"formula": "V2CrNi6", "space_group": "C2/m", "property": "plasma frequency and Fermi velocity", "method": {"name": "r²SCAN", "program": "The DFT code and BoltzTraP2 26.3.1", "known_error": "In our tests on 28 metals, its plasma frequencies missed the measured ones by 13% in the median and were mostly too high, most of all in the magnets Fe and FeSn, at 1.7 and 2.6 times the measured."}, "notes": ["BoltzTraP2 interpolated the bands from 736 irreducible k-points. The sums over the Fermi surface are at 300 K, without spin–orbit coupling. The plasma frequency is Drude's, unscreened. All electrons are taken to have one mean free path λ, which isn't calculated. Correlations that make electrons heavier are left out.", "These are the figures of the magnetic order that is given, and can change much with that order.", "The remaining notes are on the crystal's structure and ground state.", "r²SCAN puts the magnetic metals Cr, Fe and Co too low in energy beside many of their compounds, so one that has been made can seem unstable, most of all where that element is among its competing phases.", "r²SCAN can give a metal moments that are too large, or that the real one lacks, and can choose the wrong order."], "structure": {"cell": {"a": 7.986, "b": 3.521, "c": 7.567, "beta": 108.42}, "sites": [["V", "4i", 0.3212, 0, 0.7628], ["Cr", "2a", 0, 0, 0], ["Ni", "4i", -0.0037, 0, 0.668], ["Ni", "4i", 0.3346, 0, 0.1089], ["Ni", "4i", 0.3347, 0, 0.4426]], "relaxed_in": "r²SCAN", "starting_structure": "a calculated one from the Alexandria database"}, "values": {"plasma_frequency_eV": 2.15, "rms_fermi_velocity_1e5_m_per_s": 1.54, "resistivity_times_mean_free_path_1e-16_ohm_m2": 17.6, "lowest_plasma_frequency_eV": 1.9, "highest_plasma_frequency_eV": 2.27, "resistivity_times_mean_free_path_along_best_axis_1e-16_ohm_m2": 14.9, "resistivity_times_mean_free_path_along_worst_axis_1e-16_ohm_m2": 22.5}, "ground_state": {"method": "r²SCAN", "program": "dft", "energy_above_hull_meV_per_atom": 94, "magnetic_order": "antiferromagnetic"}, "notes_on_the_results": {"notes": ["The plasma frequency is 2.27 eV along b, 2.26 at 11° from c and 1.90 at 11° from the normal to the bc plane, with a root mean square of 2.15. On their own k-mesh, these sums have 0.84 states per eV and atom at the Fermi level.", "The resistivity times λ is 14.9 × 10⁻¹⁶ Ω m² along b, 16.9 at 16° from c and 22.5 at 16° from the normal to the bc plane, with a harmonic mean of 17.6."]}, "run_times": {"this_property": ["r²SCAN single point with band energies, 10 runs (18 atoms, 432 k-points, spin-polarised): from 35 s to 87 s (both of those: bands at 160 k-points) on 16 vCPUs, summing to 9.2 min.", "BoltzTraP2, band interpolation and Boltzmann transport, 3 runs (18 atoms): from 5 s (24 bands, 104 irreducible k-points) to 10 s (26 bands, 736 irreducible k-points) on 4 vCPUs (Intel Xeon), summing to 21 s.", "Together these used 2.5 vCPU-hours."]}}